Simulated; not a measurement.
{"formula": "NaV6O11", "space_group": "Cmc2_1", "property": "Bader charges", "method": {"name": "r²SCAN+U (U = 1 eV on V), with Bader's analysis of the density", "program": "our DFT code", "known_error": "In our tests on over 100 crystals, our DFT code's and VASP's mean charges of an element differed by 0.01 e in the median, and by about 0.3 e at most, in perchlorates, where our DFT code's match a calculation with all the electrons."}, "notes": ["Sites are numbered by element in the order of the structure's list, and are given only where an element's atoms differ by 0.05 e or more.", "A Bader charge is not an oxidation state: in a salt it's usually smaller, and in an alloy it also counts how the atoms share the space.", "Our own script averages the atoms' charges, and gives any maximum of the density on a bond between two like atoms of a non-metal or metalloid to those atoms.", "The remaining notes are on the crystal's structure and ground state.", "In our tests on oxides, the gap in r²SCAN with a U missed measured ones by 0.5 eV on average, and was about as often too wide as too narrow.", "r²SCAN+U can choose the wrong magnetic order, or give one to a crystal that really has none."], "structure": {"cell": {"a": 5.7, "b": 10.143, "c": 13.044}, "sites": [["Na", "4a", 0, 0.157, 0.0069], ["V", "4a", 0, 0.0063, 0.2634], ["V", "4a", 0, 0.1682, 0.5142], ["V", "4a", 0, 0.5021, 0.9104], ["V", "4a", 0, 0.5021, 0.6178], ["V", "8b", 0.2592, 0.2534, 0.2655], ["O", "4a", 0, 0.1582, 0.6755], ["O", "4a", 0, 0.165, 0.3528], ["O", "4a", 0, 0.3276, 0.8471], ["O", "4a", 0, 0.3196, 0.1879], ["O", "4a", 0, 0.339, 0.5173], ["O", "8b", 0.2309, 0.4297, 0.0159], ["O", "8b", 0.2342, 0.0862, 0.8446], ["O", "8b", 0.2477, 0.0832, 0.1905]], "relaxed_in": "r²SCAN+U (U = 1 eV on V)", "starting_structure": "a calculated one from the Materials Project"}, "values": {"mean_charges_e": {"Na": 0.91, "V": 2.08, "O": -1.22}, "charges_of_unlike_sites_e": {"V1": 2.17, "V2": 2.15, "V3": 2.01, "V4": 2.03, "V5": 2.06, "O1": -1.25, "O2": -1.25, "O3": -1.21, "O4": -1.22, "O5": -1.17, "O6": -1.22, "O7": -1.22, "O8": -1.21}, "mean_basin_volumes_Å3": {"Na": 9.2, "V": 7.5, "O": 12.2}}, "ground_state": {"method": "r²SCAN+U", "program": "our DFT code", "energy_above_hull_meV_per_atom": 27, "magnetic_order": "ferromagnetic"}, "run_times": {"this_property": ["Our DFT code, r²SCAN+U single point with Bader charges (36 atoms, 147 k-points, spin-polarised): 2.9 min on 16 vCPUs (AMD EPYC)."]}}